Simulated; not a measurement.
{"material": "amorphous Si₆₄N₂₂H₁₄ at 2.447 g/cm³", "family": "covalent amorphous films", "design": {"base": "Si", "second": "H", "second_percent": 14, "third": "N", "third_percent": 22, "fourth": null, "fourth_percent": 0, "packing": 99}, "nominal_atomic_percent": {"H": 14.0, "N": 22.0, "Si": 64.0}, "method": "One cell of this glass, which learned potentials quenched from the melt and DFT then relaxed. One cell's values scatter about the glass's. Springs hindered gas molecules from forming while it was hot, and where there is Si they also hinder any O from bonding to C or H. The density is an input. So fast a quench leaves far more dangling bonds than a real film has, and the composition may really crystallise or unmix. VASP then calculated the cells in r²SCAN+rVV10 at one k-point, without spin. A cell counts as relaxed if no force is over 0.15 eV/Å. A learned potential proposes how the ions follow a strain or a field, and directions in which it slides are pinned. That can leave one cell's modulus a fifth too high. The moduli are Voigt's averages, an upper bound. Neighbours are counted within 0.4 Å of the sum of their covalent radii but not across four-membered rings, and their means are over the atoms other than hydrogen. The mean bond length averages each kind of bond's median, and leaves out bonds to hydrogen. The formation energy is from the elements' crystals and molecules, whose runs had their own cutoff and k-meshes, with no correction. The electrons' responses are plain r²SCAN's. The spectrum is of independent electrons on a finer mesh, with the empty bands raised by HSE06's shift. The index is at 633 nm, from ε∞ in a finite field, with that spectrum's dispersion. A defect's absorption can pull a cell's index below √ε∞.", "check_against_measurements": {"summary": "Against measurements on deposited films, at their measured densities, this method's mean error, and its root-mean-square error in a change, were: Young's modulus 15% high and 31% (9 cases, and 4 with no value); index 31% high and 76% (10 cases, and 7 with no value); dielectric constant κ 4% low and 23% (13 cases, and 1 with no value). Over amorphous materials of all sorts, they were 1% high and 2% for 50 bond lengths, and 1% high and 13% for 53 coordination numbers. The index did no better than predicting no change. No formation energy or thermal conductivity was compared.", "properties": {"Young's modulus": {"bar": "missed, with an error in a change of 31%, against a bar of 22% and 143% for predicting no change", "least_change_taken_as_resolved": "37%"}, "dielectric constant κ": {"bar": "missed, with an error in a change of 23%, against a bar of 15% and 40% for predicting no change", "least_change_taken_as_resolved": "27%"}, "mean bond length": {"bar": "missed, with an error in a change of 2.7% among films, against a bar of 2% and 22% for predicting no change", "least_change_taken_as_resolved": "4%"}, "mean coordination number": {"bar": "missed, with an error in a change of 13% (15% among films), against a bar of 10% and 69% for predicting no change", "least_change_taken_as_resolved": "17%"}}, "failed": {"refractive index": "an error in a change of 76%, against a bar of 3.5% and 18% for predicting no change"}}, "doubts": ["Its gap in r²SCAN is under 0.25 eV on the spectrum's finer mesh, and defect levels often inflate such a cell's ε∞, which here is 10.8."], "atoms_in_the_cell": {"H": 16, "N": 24, "Si": 71}, "density_g_per_cm3": 2.447, "youngs_modulus_gpa": 127.791, "mean_coordination": 3.726, "mean_bond_length_angstrom": 2.088, "formation_energy_ev_per_atom": -0.24, "pressure_gpa": 2.537, "static_dielectric_constant": 13.752, "refractive_index": 3.391, "bulk_modulus_gpa": 92.341, "shear_modulus_gpa": 50.337, "electronic_dielectric_constant": 10.783, "hse06_gap_between_levels_at_gamma_ev": 0.833, "failures": [], "structure_from_the_learned_potential": {"cubic_cell_side_angstrom": 11.677, "positions_angstrom": {"H": [[9.88, 9.484, 10.406], [5.623, 2.392, 8.409], [2.878, 10.788, 8.154], [6.976, 6.801, 4.715], [8.893, 6.277, 6.581], [4.874, 6.063, 1.219], [7.79, 4.583, 5.495], [5.929, 0.664, 5.31], [3.879, 5.249, 11.012], [8.786, 0.881, 1.305], [4.978, 4.353, 9.109], [7.32, 8.337, 0.665], [6.198, 2.262, 3.879], [4.143, 7.597, 11.268], [8.522, 6.855, 11.543], [11.597, 1.823, 9.119]], "N": [[10.168, 9.801, 7.136], [6.049, 0.167, 9.746], [5.795, 9.77, 4.858], [7.963, 10.237, 8.693], [7.456, 8.458, 6.76], [5.965, 1.07, 0.785], [8.095, 11.066, 5.856], [7.921, 1.961, 10.912], [4.037, 1.843, 10.476], [9.774, 0.325, 9.82], [7.153, 11.618, 3.152], [8.179, 4.176, 1.294], [5.358, 10.095, 7.61], [8.382, 4.561, 10.336], [5.537, 10.106, 1.31], [6.566, 5.802, 7.449], [5.876, 3.656, 11.465], [7.796, 10.774, 11.418], [4.286, 7.145, 8.764], [6.211, 6.261, 10.482], [8.565, 7.064, 9.009], [4.803, 7.58, 6.177], [4.064, 4.976, 6.738], [5.936, 9.087, 10.268]], "Si": [[8.531, 2.591, 7.424], [9.152, 0.811, 6.027], [2.722, 6.163, 3.609], [7.918, 6.22, 10.358], [7.026, 6.899, 3.239], [4.091, 11.367, 7.489], [1.057, 7.529, 2.624], [6.281, 10.282, 9.048], [2.426, 2.069, 7.809], [3.301, 7.774, 5.29], [3.689, 0.858, 3.154], [2.508, 4.282, 7.05], [4.917, 1.263, 9.055], [5.738, 11.663, 2.092], [6.956, 4.232, 6.691], [9.881, 4.58, 1.633], [5.834, 8.946, 6.364], [7.573, 3.553, 11.491], [3.208, 11.651, 5.297], [6.648, 9.52, 0.123], [2.091, 9.009, 1.158], [5.572, 3.611, 3.696], [2.046, 4.436, 1.715], [10.228, 10.096, 2.551], [10.595, 3.65, 6.771], [4.92, 6.323, 7.344], [4.775, 6.904, 2.441], [5.189, 4.86, 10.478], [4.125, 9.738, 4.254], [10.967, 8.267, 7.098], [1.222, 11.125, 10.599], [2.569, 7.579, 8.792], [1.635, 8.486, 6.847], [8.916, 10.547, 10.085], [9.993, 3.894, 10.055], [7.496, 4.655, 2.842], [2.337, 1.607, 10.254], [8.448, 9.873, 7.089], [11.171, 5.006, 8.488], [1.201, 10.52, 5.701], [10.48, 7.489, 4.951], [4.251, 9.159, 2.006], [1.543, 4.289, 4.737], [11.053, 11.364, 6.907], [0.604, 2.058, 4.166], [1.262, 5.373, 11.312], [1.63, 8.8, 10.577], [11.361, 0.345, 9.127], [10.635, 6.875, 1.564], [10.317, 7.064, 8.987], [9.131, 8.028, 2.99], [1.478, 0.751, 2.376], [1.683, 5.402, 8.957], [6.744, 11.21, 4.799], [4.839, 3.579, 5.957], [9.063, 1.876, 9.621], [0.163, 9.203, 4.047], [11.078, 5.212, 5.031], [11.374, 3.702, 0.185], [9.902, 1.833, 4.048], [6.948, 0.589, 11.156], [8.812, 0.314, 2.661], [0.447, 10.699, 1.177], [1.431, 2.341, 0.665], [0.514, 1.895, 6.499], [7.872, 6.917, 7.428], [4.874, 2.322, 0.27], [5.145, 7.578, 10.194], [9.521, 4.085, 3.819], [3.869, 3.054, 2.217], [11.515, 7.328, 11.057]]}}, "structure_relaxed_by_dft": {"cubic_cell_side_angstrom": 11.677, "positions_angstrom": {"H": [[9.963, 9.539, 10.383], [5.662, 2.406, 8.508], [2.895, 10.746, 8.186], [6.908, 6.825, 4.735], [8.868, 6.222, 6.604], [4.869, 6.038, 1.194], [7.681, 4.604, 5.445], [5.906, 0.641, 5.366], [3.84, 5.248, 11.037], [8.787, 0.896, 1.307], [4.935, 4.362, 9.118], [7.382, 8.343, 0.693], [6.2, 2.203, 4.01], [4.128, 7.635, 11.315], [8.509, 6.854, 11.569], [0.066, 1.846, 9.023]], "N": [[10.174, 9.808, 7.114], [6.049, 0.136, 9.768], [5.826, 9.759, 4.868], [7.992, 10.254, 8.702], [7.474, 8.463, 6.778], [6.015, 1.077, 0.804], [8.127, 11.094, 5.86], [7.897, 1.972, 10.836], [4.046, 1.774, 10.554], [9.807, 0.387, 9.758], [7.163, 11.643, 3.184], [8.118, 4.146, 1.296], [5.395, 10.112, 7.618], [8.332, 4.569, 10.319], [5.564, 10.106, 1.323], [6.538, 5.791, 7.458], [5.846, 3.646, 11.454], [7.84, 10.778, 11.409], [4.26, 7.151, 8.807], [6.177, 6.262, 10.511], [8.52, 7.079, 9.032], [4.807, 7.587, 6.224], [3.967, 4.992, 6.793], [5.966, 9.079, 10.287]], "Si": [[8.623, 2.643, 7.336], [9.209, 0.833, 5.998], [2.818, 6.225, 3.719], [7.884, 6.227, 10.384], [7.005, 6.875, 3.255], [4.09, 11.312, 7.484], [1.108, 7.534, 2.656], [6.314, 10.266, 9.07], [2.47, 1.925, 8.003], [3.29, 7.793, 5.35], [3.685, 0.813, 3.131], [2.621, 4.147, 7.46], [4.946, 1.265, 9.122], [5.761, 11.667, 2.104], [6.932, 4.224, 6.69], [9.824, 4.562, 1.654], [5.856, 8.939, 6.376], [7.545, 3.548, 11.473], [3.226, 11.602, 5.282], [6.696, 9.52, 0.141], [2.091, 9.006, 1.166], [5.578, 3.539, 3.762], [2.079, 4.201, 1.471], [10.2, 10.098, 2.583], [10.741, 3.768, 6.718], [4.891, 6.327, 7.387], [4.77, 6.889, 2.406], [5.154, 4.862, 10.489], [4.145, 9.695, 4.27], [10.949, 8.248, 7.095], [1.146, 11.021, 10.589], [2.536, 7.587, 8.814], [1.612, 8.504, 6.857], [8.974, 10.593, 10.07], [9.952, 3.915, 10.025], [7.442, 4.634, 2.856], [2.37, 1.373, 10.352], [8.458, 9.891, 7.095], [11.136, 5.087, 8.506], [1.204, 10.548, 5.683], [10.44, 7.506, 4.945], [4.259, 9.152, 2.006], [1.214, 4.403, 3.638], [11.053, 11.322, 6.899], [0.646, 2.056, 4.052], [1.093, 5.345, 11.342], [1.623, 8.752, 10.605], [11.407, 0.376, 9.074], [10.641, 6.843, 1.625], [10.279, 7.127, 9.019], [9.1, 8.019, 2.999], [1.476, 0.673, 2.339], [1.639, 5.445, 9.076], [6.757, 11.215, 4.822], [4.782, 3.597, 6.014], [9.038, 1.914, 9.539], [0.165, 9.193, 4.052], [11.084, 5.257, 4.9], [11.26, 3.635, 0.171], [9.951, 1.836, 4.024], [6.978, 0.584, 11.159], [8.82, 0.323, 2.663], [0.391, 10.647, 1.16], [1.29, 2.208, 0.573], [1.105, 2.681, 6.282], [7.857, 6.904, 7.441], [4.894, 2.311, 0.313], [5.127, 7.592, 10.232], [9.434, 4.074, 3.856], [3.904, 3.015, 2.282], [11.451, 7.36, 11.11]]}}, "run_times": ["melt and quenches on learned NEPs in LAMMPS, and an anneal on PET-MAD-S 1.6, 6 runs (111 to 112 atoms): 6,137 to 6,366 s each on 4 vCPUs (AMD EPYC).", "r²SCAN+rVV10 relaxation in VASP, 6 runs (111 to 112 atoms): 428 to 1,588 s each on 16 vCPUs (AMD EPYC, Intel Xeon).", "r²SCAN response to a field in VASP, 3 runs (111 atoms): 1,666 to 2,311 s each on 16 vCPUs (AMD EPYC).", "r²SCAN+rVV10 force constants in VASP, 3 runs (111 atoms): 417 to 959 s each on 16 vCPUs (AMD EPYC, Intel Xeon).", "r²SCAN+rVV10 elastic constants in VASP, 6 runs (111 to 112 atoms): 674 to 1,329 s each on 16 vCPUs (AMD EPYC, Intel Xeon).", "HSE06 levels in VASP, 4 runs (111 atoms): 94 to 150 s each on 16 vCPUs (AMD EPYC, Intel Xeon).", "r²SCAN optical spectrum in VASP, 4 runs (111 atoms): 573 to 745 s each on 16 vCPUs (AMD EPYC).", "r²SCAN response to a field in VASP, with no result: 54 s on 16 vCPUs (Intel Xeon)."]}